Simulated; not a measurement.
{"formula": "C8H7ClO2S", "space_group": "P2_1/c", "property": "orbital make-up of the electronic states", "method": {"name": "r²SCAN+rVV10, with Löwdin's projections of the states", "program": "our DFT code", "known_error": "In our tests on 61 crystals, our DFT code and VASP agreed within 0.05 eV on a centre and 1 point on a share nine times in ten, but another choice of orbitals often changes a share by 10 to 60% of itself, and typically moves a centre by 0.1 eV, or by 0.3 for an early metal's d and 0.7 for a metal's p."}, "notes": ["Our DFT code projects the states on free atoms' orbitals, made orthogonal by Löwdin's method, and our own script averages over energy, so counts and shares are approximate.", "A shell's centre is the mean energy of the middle 80% of its filled states, over all its element's atoms, and its marks are the means around their 10% and 90% points. Its count includes its share of the bonds, so a formally empty shell has one too.", "Energies are from the valence-band top, and states are counted down to −12 eV. A shell may have gaps between its marks, so its centre is a mean and needn't be a level. Weight in a distant band can pull a mark far out, and the centre too.", "The shares of the highest filled and the lowest empty state are means over any states that are degenerate with them. Those within 0.3 eV can differ, since a flatter band nearby can outweigh that state.", "The rest of the states lies in shells that aren't named, such as most elements' outer s, or in no orbital, as between the atoms.", "The remaining notes are on the crystal's structure and ground state.", "In a crystal of molecules, the gap in r²SCAN+rVV10 was typically 35 to 45% narrower than by G₀W₀ in our tests."], "caution": "Some of these results are doubtful; see the notes after them.", "values": {"filled_shells": {"C 2p": {"electrons_per_atom": 2.7, "centre_eV": -5.41, "lower_mark_eV": -9.5, "upper_mark_eV": -1.5}, "H 1s": {"electrons_per_atom": 0.6, "centre_eV": -6.51, "lower_mark_eV": -10.5, "upper_mark_eV": -3.5}, "O 2p": {"electrons_per_atom": 4.5, "centre_eV": -5.36, "lower_mark_eV": -9.4, "upper_mark_eV": -2.6}, "S 3p": {"electrons_per_atom": 3.9, "centre_eV": -2.93, "lower_mark_eV": -6.8, "upper_mark_eV": -0.1}, "Cl 3p": {"electrons_per_atom": 5.1, "centre_eV": -3.4, "lower_mark_eV": -6.7, "upper_mark_eV": -1.7}}, "shares_within_0.3_eV_of_the_valence_band_top_percent": {"S 3p": 47, "C 2p": 40, "Cl 3p": 8, "H 1s": 2, "the rest": 1}, "shares_within_0.3_eV_of_the_conduction_band_bottom_percent": {"C 2p": 65, "O 2p": 20, "H 1s": 7, "the rest": 8}, "shares_of_the_highest_filled_state_percent": {"S 3p": 45, "C 2p": 42, "Cl 3p": 9, "H 1s": 2, "O 2p": 1, "the rest": 1}, "shares_of_the_lowest_empty_state_percent": {"C 2p": 81, "O 2p": 8, "H 1s": 3, "the rest": 8}}, "structure": {"cell": {"a": 5.625, "b": 5.105, "c": 28.579, "beta": 101.73}, "sites": [["C", "4e", -0.0021, 0.0338, 0.3256], ["C", "4e", 0.0986, 0.6548, 0.8007], ["C", "4e", 0.1146, 0.7153, 0.4677], ["C", "4e", 0.131, 0.138, 0.3683], ["C", "4e", 0.2165, 0.5009, 0.4418], ["C", "4e", 0.3355, 0.7376, 0.8183], ["C", "4e", 0.3705, 0.0575, 0.3847], ["C", "4e", 0.4731, 0.6306, 0.8596], ["H", "4e", -0.0069, 0.7368, 0.7681], ["H", "4e", 0.1864, 0.5993, 0.1882], ["H", "4e", 0.2085, 0.5053, 0.0123], ["H", "4e", 0.3052, 0.1406, 0.9684], ["H", "4e", 0.3556, 0.5833, 0.4244], ["H", "4e", 0.3423, 0.1959, 0.6272], ["H", "4e", 0.4801, 0.1369, 0.4171], ["O", "4e", 0.1041, 0.2427, 0.5367], ["O", "4e", 0.2836, 0.649, 0.9958], ["S", "4e", 0.0265, 0.6429, 0.6014], ["Cl", "4e", 0.4594, 0.5204, 0.2877]], "relaxed_in": "r²SCAN+rVV10", "starting_structure": "a measured one from the Crystallography Open Database"}, "ground_state": {"method": "r²SCAN+rVV10", "program": "our DFT code", "energy_above_hull_meV_per_atom": 198, "magnetic_order": "none"}, "notes_on_the_results": {"notes": ["What a shell has below the lowest energy that is counted, as in the 2s bands of N, O and F, is left out, so its count can be short. That limit may run through a band here, so the marks and centres of H 1s may depend on it.", "The remaining notes are on the crystal's structure and ground state.", "Its volume ends 7% smaller than in the measured structure from which it began. The calculation leaves out thermal and zero-point expansion."]}, "run_times": {"this_property": ["Our DFT code, r²SCAN+rVV10 single point with density of states (76 atoms, 75 k-points, 330-point k-mesh for the density of states): 5.5 min on 16 vCPUs (Intel Xeon)."]}}